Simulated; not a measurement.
{"formula": "PuSi2", "space_group": "P6/mmm", "property": "Bader charges", "method": {"name": "r²SCAN, with Bader's analysis of the density", "program": "our DFT code", "known_error": "In our tests on over 100 crystals, our DFT code's and VASP's mean charges of an element differed by 0.01 e in the median, and by about 0.3 e at most, in perchlorates, where our DFT code's match a calculation with all the electrons."}, "notes": ["A Bader charge is not an oxidation state: in a salt it's usually smaller, and in an alloy it also counts how the atoms share the space.", "Our own script averages the atoms' charges, and gives any maximum of the density on a bond between two like atoms of a non-metal or metalloid to those atoms.", "Electrons between the atoms, as in an electride, count as an atom's unless the density has a maximum there.", "The values leave out spin–orbit coupling.", "The remaining notes are on the crystal's structure and ground state.", "A partly filled 5f shell has several states in r²SCAN, and a calculation can end in one that is up to 0.1 eV per atom above the lowest, with another gap and another ranking of the magnetic orders. In our tests, r²SCAN's volumes for metals with moments on plutonium ran from 6% too small to 10% too large.", "The ground state's moments on plutonium are the spins alone, without the orbital moments that spin–orbit coupling brings. The real moments on plutonium, and their order, may be quite different, and in many such metals they vanish.", "DFT can miss strong correlation in the 5f bands of plutonium, so the real states at the Fermi level may be quite different.", "r²SCAN can give a metal moments that are too large, or that the real one lacks, and can choose the wrong order."], "caution": "The crystal's structure or ground state is in some doubt; see the notes after the results.", "values": {"mean_charges_e": {"Pu": 1.23, "Si": -0.61}, "mean_basin_volumes_Å3": {"Pu": 20.4, "Si": 17.9}}, "structure": {"cell": {"a": 4.022, "c": 4.021}, "sites": [["Pu", "1a", 0, 0, 0], ["Si", "2d", "1/3", "2/3", 0.5]], "relaxed_in": "r²SCAN", "starting_structure": "a calculated one from the Materials Project"}, "ground_state": {"method": "r²SCAN", "program": "our DFT code", "energy_above_hull_meV_per_atom": 0, "magnetic_order": "antiferromagnetic", "kind_of_order_is_decided_in_this_method": false}, "notes_on_the_results": {"notes": ["The remaining notes are on the crystal's structure and ground state.", "In its magnetic order, a distortion strains the crystal by up to 0.3%, which is averaged out in the structure that is given.", "Spin–orbit coupling takes the ground state's density of states at the Fermi level from 0.42 to 0.52 per eV per atom.", "Its orders lie further apart than couplings of spins could put them, mostly by their fillings of the 5f orbitals, so the order is in doubt."]}, "run_times": {"this_property": ["Our DFT code, r²SCAN single point with Bader charges (6 atoms, 720 k-points, spin-polarised): 38 s on 4 vCPUs (AMD EPYC)."]}}